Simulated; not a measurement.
{"formula": "Ni2RuIr2", "space_group": "Immm", "property": "relaxed structure and formation energy", "method": {"name": "r²SCAN", "program": "dft", "known_error": "On magnetic metals in our tests, it missed measured formation enthalpies by 0.08 eV per atom and volumes by 2% on average. Its competing phases and elements may have used any of our builds. Put on one zero, their energies agreed within 0.13 meV per atom in nine of ten, but about one magnetic run in fifty ended in another state."}, "notes": ["A learned potential took the relaxation's first steps, and DFT finished it. No distortion of lower symmetry was looked for, except any that an order of spins or orbitals brings, so the crystal may be unstable against one.", "The values with spin–orbit coupling rest on a further run, with no atom moved and the spins started along c. All the others leave it out.", "The hull is built from a list of measured and predicted phases of these elements, in the same method. Most of those were relaxed by a learned potential and then loosely by DFT, which in a few left the potential's cell as it was.", "In our tests the cohesive energies of 22 transition metals missed by 0.4 eV per atom on average, and a compound carries its elements' errors in proportion.", "The states at the Fermi level are averaged over about 0.1 eV.", "The formation energy is relative to ferromagnetic fcc Ni, hcp Ru and fcc Ir.", "Our list of phases has no other structure of this formula, so none was compared.", "r²SCAN can give a metal moments that are too large, or that the real one lacks, and can choose the wrong order."], "structure": {"cell": {"a": 2.664, "b": 3.703, "c": 12.927}, "sites": [["Ni", "4i", 0, 0, 0.2028], ["Ru", "2a", 0, 0, 0], ["Ir", "4i", 0, 0, 0.3955]], "relaxed_in": "r²SCAN", "before_relaxation": {"source": "a calculated one from the Alexandria database", "space_group": "Immm", "cell": {"a": 2.687, "b": 3.741, "c": 13.029}, "sites": [["Ni", "4i", 0, 0, 0.2027], ["Ru", "2a", 0, 0, 0], ["Ir", "4i", 0, 0, 0.3957]]}}, "values": {"formation_energy_eV_per_atom": 0.03, "energy_above_hull_meV_per_atom": 59, "cohesive_energy_eV_per_atom": 5.94, "band_gap_eV": 0.0, "states_at_fermi_level_per_eV_per_atom": 1.21, "unenhanced_sommerfeld_coefficient_mJ_per_K2_per_mol_of_atoms": 2.84, "density_g_per_cm3": 15.7, "volume_Å3_per_atom": 12.75, "magnetic_order": "ferromagnetic", "kind_of_order_is_decided_in_this_method": true, "net_moment_μB_per_formula_unit": 1.35, "formation_energy_with_spin_orbit_eV_per_atom": 0.02, "band_gap_with_spin_orbit_eV": 0.0, "states_at_fermi_level_with_spin_orbit_per_eV_per_atom": 1.21, "dimensions_of_bonding": 3, "is_polar": false, "nearest_neighbours_Å": {"Ni–Ir": 2.49, "Ni–Ru": 2.62}, "neighbours": {"Ni": "5 Ir (1 at 2.49 and 4 at 2.61 Å), 6 Ni (4 at 2.59 and 2 at 2.66 Å) and 1 Ru at 2.62 Å [cuboctahedron]", "Ru": "2 Ni at 2.62 Å, 8 Ir at 2.65 Å and 2 Ru at 2.66 Å [cuboctahedron]", "Ir": "5 Ni (1 at 2.49 and 4 at 2.61 Å), 4 Ru at 2.65 Å and 3 Ir (2 at 2.66 and 1 at 2.70 Å) [cuboctahedron]"}, "lowest_mixture_of_other_formulas": [{"formula": "NiIr", "space_group": "I4_1/amd", "share_of_atoms": 0.6, "formation_energy_eV_per_atom": -0.021, "structure_is_from": "Alexandria"}, {"formula": "Ru2Ir", "space_group": "Cmcm", "share_of_atoms": 0.3, "formation_energy_eV_per_atom": -0.057, "structure_is_from": "Alexandria"}, {"formula": "Ni", "share_of_atoms": 0.1}], "energy_above_that_mixture_meV_per_atom": 59}, "run_times": {"relaxation_and_ground_state": ["The learned potential PET-OMat, first guess at the structure, which DFT may not use (5 atoms): 10 s on 4 vCPUs (Intel Xeon).", "r²SCAN single point, 9 runs: from 10 s (5 atoms, 675 k-points, light settings) to 48 s (10 atoms, 384 k-points, spin-polarised, light settings) on 4 vCPUs, summing to 4.3 min.", "r²SCAN single point, 5 runs (spin-polarised): from 14 s (10 atoms, 480 k-points, light settings) to 45 s (20 atoms, 400 k-points) on 16 vCPUs (AMD EPYC), summing to 2.0 min.", "r²SCAN relaxation, 3 runs (spin-polarised, 5 steps): from 12 s (5 atoms, 560 k-points) to 79 s (20 atoms, 160 k-points) on 16 vCPUs (AMD EPYC), summing to 2.1 min.", "r²SCAN single point (5 atoms, 675 k-points, spin-polarised, light settings): 2.1 min on 4 vCPUs (Intel Xeon).", "r²SCAN single point, 4 runs (10 atoms, 480 k-points, spin-polarised, light settings): 32 to 44 s each on 16 vCPUs (AMD EPYC), summing to 2.6 min.", "r²SCAN single point with band energies (5 atoms, 1,600 k-points, bands at 535 k-points, spin-polarised): 18 s on 16 vCPUs (AMD EPYC).", "r²SCAN single point with density of states (5 atoms, 384 k-points, 3,072-point k-mesh for the density of states, spin-polarised): 13 s on 16 vCPUs (AMD EPYC).", "r²SCAN+SOC single point with density of states (5 atoms, 384 k-points, 3,072-point k-mesh for the density of states): 26 s on 16 vCPUs (AMD EPYC).", "Together these used 2.5 vCPU-hours."]}}